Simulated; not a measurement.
{"formula": "Hf3NbFe4", "space_group": "P4/mmm", "property": "electric field gradients and quadrupole couplings", "method": {"name": "r²SCAN", "program": "dft", "known_error": "In our tests on 74 crystals, none a known magnet or with a U, 83 quadrupole couplings lay typically 10% from the measured ones, but small ones can be far off, and in four salts with nearly degenerate d orbitals Fe's Mössbauer splittings were mostly 1.6 to 3 times too large."}, "notes": ["The gradients are for atoms at rest. Vzz is the tensor's principal value of largest size. A coupling is the size of eQVzz/h, for the isotope's tabulated quadrupole moment Q (Stone, IAEA, INDC(NDS)-0833, 2021). A site's number counts its element's sites in the structure's order.", "Spin–orbit coupling is left out, which can move the gradients at and beside Hf. In our tests it moved some heavy elements' by next to nothing, and Bi's in Bi₂Se₃ by over half.", "The gradients are those of the magnetic state, whose order, uneven filling of the orbitals or slight distortion can give a site a gradient or an asymmetry that the structure's symmetry forbids. Where it makes a site's atoms differ, the largest is given. An NQR line leaves out the hyperfine field of that order, which would split it.", "The remaining notes are on the crystal's structure and ground state.", "r²SCAN puts the magnetic metals Cr, Fe and Co too low in energy beside many of their compounds, so one that has been made can seem unstable, most of all where that element is among its competing phases.", "r²SCAN can give a metal moments that are too large, or that the real one lacks, and can choose the wrong order."], "caution": "Some of these results are doubtful; see the notes after them.", "values": {"sites": {"Hf1": {"Vzz_1e21_V_per_m2": 4.08, "asymmetry": 0.91, "isotope": "177Hf", "quadrupole_coupling_size_MHz": 332, "highest_NQR_line_MHz": 64.9}, "Hf2": {"Vzz_1e21_V_per_m2": 3.92, "asymmetry": 0.85, "isotope": "177Hf", "quadrupole_coupling_size_MHz": 319, "highest_NQR_line_MHz": 63.1}, "Nb": {"Vzz_1e21_V_per_m2": -2.14, "asymmetry": 0.05, "Vzz_axis": "at right angles to c", "isotope": "93Nb", "quadrupole_coupling_size_MHz": 16.5, "highest_NQR_line_MHz": 2.76}, "Fe1": {"Vzz_1e21_V_per_m2": 1.18, "asymmetry": 0.57}, "Fe2": {"Vzz_1e21_V_per_m2": 0.93, "asymmetry": 0.87}}}, "structure": {"cell": {"a": 3.11, "c": 12.601}, "sites": [["Hf", "1a", 0, 0, 0], ["Hf", "2g", 0, 0, 0.2505], ["Nb", "1b", 0, 0, 0.5], ["Fe", "2h", 0.5, 0.5, 0.1265], ["Fe", "2h", 0.5, 0.5, 0.3825]], "relaxed_in": "r²SCAN", "starting_structure": "a calculated one from the Alexandria database"}, "ground_state": {"method": "r²SCAN", "program": "dft", "energy_above_hull_meV_per_atom": 107, "magnetic_order": "antiferromagnetic"}, "notes_on_the_results": {"notes": ["By Löwdin's projections, Nb's d orbitals hold 4.39 electrons, and dxy + dx²−y² − (dxz + dyz)/2 − dz² is 0.00, with z along the axis of Vzz. These counts move charge from anions to cations, so they compare only between sites with like neighbours, and to about 0.03 electron. A positive imbalance makes Vzz more positive, but uneven p orbitals, which aren't counted, often outweigh it.", "At Hf1, Hf2, Fe1 and Fe2, a coarser mesh of k-points may change the gradient by up to a quarter, or by 0.04 × 10²¹ V/m² where it is small.", "Where the asymmetry is near 1, Vzz's sign and axis say little.", "The remaining notes are on the crystal's structure and ground state.", "In its magnetic order, a distortion strains the crystal by up to 0.9%, which is averaged out in the structure that is given."]}, "run_times": {"this_property": ["r²SCAN single point with electric field gradients, 2 runs (16 atoms, spin-polarised): 93 s (360 k-points) and 3.5 min (768 k-points) on 16 vCPUs (AMD EPYC).", "r²SCAN single point (16 atoms, 384 k-points, spin-polarised): 2.1 min on 16 vCPUs (AMD EPYC).", "Together these used 1.9 vCPU-hours."]}}